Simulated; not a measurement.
{"formula": "C11H15N5O3", "space_group": "P-1", "property": "orbital make-up of the electronic states", "method": {"name": "r²SCAN+rVV10, with Löwdin's projections of the states", "program": "our DFT code", "known_error": "In our tests on 61 crystals, our DFT code and VASP agreed within 0.05 eV on a centre and 1 point on a share nine times in ten, but another choice of orbitals often changes a share by 10 to 60% of itself, and typically moves a centre by 0.1 eV, or by 0.3 for an early metal's d and 0.7 for a metal's p."}, "notes": ["Our DFT code projects the states on free atoms' orbitals, made orthogonal by Löwdin's method, and our own script averages over energy, so counts and shares are approximate.", "A shell's centre is the mean energy of the middle 80% of its filled states, over all its element's atoms, and its marks are the means around their 10% and 90% points. Its count includes its share of the bonds, so a formally empty shell has one too.", "Energies are from the valence-band top, and states are counted down to −12 eV. A shell may have gaps between its marks, so its centre is a mean and needn't be a level. Weight in a distant band can pull a mark far out, and the centre too.", "The shares of the highest filled and the lowest empty state are means over any states that are degenerate with them. Those within 0.3 eV can differ, since a flatter band nearby can outweigh that state.", "The rest of the states lies in shells that aren't named, such as most elements' outer s, or in no orbital, as between the atoms.", "The remaining notes are on the crystal's structure and ground state.", "In a crystal of molecules, the gap in r²SCAN+rVV10 was typically 35 to 45% narrower than by G₀W₀ in our tests."], "caution": "Some of these results are doubtful; see the notes after them.", "structure": {"cell": {"a": 6.886, "b": 9.47, "c": 9.612, "alpha": 91.03, "beta": 107.51, "gamma": 94.2}, "sites": [["C", "2i", 0.0978, 0.0468, 0.178], ["C", "2i", 0.1143, 0.4869, 0.8361], ["C", "2i", 0.1519, 0.1535, 0.4258], ["C", "2i", 0.165, 0.3913, 0.9472], ["C", "2i", 0.224, 0.1378, 0.5763], ["C", "2i", 0.2339, 0.9117, 0.3893], ["C", "2i", 0.3026, 0.0133, 0.6368], ["C", "2i", 0.2885, 0.4422, 0.084], ["C", "2i", 0.3198, 0.6754, 0.9981], ["C", "2i", 0.3677, 0.582, 0.1121], ["C", "2i", 0.3783, 0.7672, 0.5924], ["H", "2i", 0.0553, 1.0068, 0.8655], ["H", "2i", 0.0617, 0.465, 0.3638], ["H", "2i", 0.0943, 0.6401, 0.3155], ["H", "2i", 0.0929, 0.1578, 0.1516], ["H", "2i", 0.1021, 0.2823, 0.9247], ["H", "2i", 0.1312, 0.6945, 0.7868], ["H", "2i", 0.2026, 0.9961, 0.1319], ["H", "2i", 0.2119, 0.2237, 0.6481], ["H", "2i", 0.2487, 0.6899, 0.5826], ["H", "2i", 0.3226, 0.3701, 0.173], ["H", "2i", 0.366, 0.8693, 0.9162], ["H", "2i", 0.4666, 0.7852, 0.7065], ["H", "2i", 0.4628, 0.6216, 0.2188], ["H", "2i", 0.473, 0.7288, 0.5297], ["H", "2i", 0.4817, 0.858, 0.1031], ["O", "2i", 0.0745, 0.2613, 0.3651], ["O", "2i", 0.2276, 0.8097, 0.3059], ["O", "2i", 0.3675, 0.9929, 0.7712], ["N", "2i", 0.0055, 0.5466, 0.3009], ["N", "2i", 0.17, 0.0394, 0.3363], ["N", "2i", 0.1926, 0.6244, 0.8658], ["N", "2i", 0.3071, 0.9027, 0.5381], ["N", "2i", 0.3875, 0.8119, 0.0076]], "relaxed_in": "r²SCAN+rVV10", "starting_structure": "a measured one from the Crystallography Open Database"}, "values": {"filled_shells": {"C 2p": {"electrons_per_atom": 2.5, "centre_eV": -5.8, "lower_mark_eV": -9.6, "upper_mark_eV": -1.8}, "H 1s": {"electrons_per_atom": 0.6, "centre_eV": -6.47, "lower_mark_eV": -9.7, "upper_mark_eV": -4.2}, "O 2p": {"electrons_per_atom": 4.7, "centre_eV": -3.59, "lower_mark_eV": -7.3, "upper_mark_eV": -1.1}, "N 2p": {"electrons_per_atom": 3.6, "centre_eV": -5.91, "lower_mark_eV": -10.4, "upper_mark_eV": -1.4}}, "shares_within_0.3_eV_of_the_valence_band_top_percent": {"C 2p": 60, "N 2p": 31, "O 2p": 7, "H 1s": 1, "the rest": 2}, "shares_within_0.3_eV_of_the_conduction_band_bottom_percent": {"C 2p": 69, "N 2p": 23, "H 1s": 1, "the rest": 7}, "shares_of_the_highest_filled_state_percent": {"C 2p": 61, "N 2p": 34, "O 2p": 3, "the rest": 2}, "shares_of_the_lowest_empty_state_percent": {"C 2p": 67, "N 2p": 23, "H 1s": 2, "the rest": 8}}, "ground_state": {"method": "r²SCAN+rVV10", "program": "our DFT code", "energy_above_hull_meV_per_atom": 133, "magnetic_order": "none"}, "notes_on_the_results": {"notes": ["What a shell has below the lowest energy that is counted, as in the 2s bands of N, O and F, is left out, so its count can be short. That limit may run through a band here, so the marks and centres of N 2p may depend on it.", "The remaining notes are on the crystal's structure and ground state.", "Its volume ends 6% smaller than in the measured structure from which it began. The calculation leaves out thermal and zero-point expansion."]}, "run_times": {"this_property": ["Our DFT code, r²SCAN+rVV10 single point with density of states (68 atoms, 36 k-points, 324-point k-mesh for the density of states): 3.7 min on 16 vCPUs (Intel Xeon)."]}}